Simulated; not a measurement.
{"series": "Capture at the levels of Fe_Si in silicon", "what_changes": "the charge", "about": "These values are gathered from the members' own records, and the series may have further members that aren't given here. A pair of members is compared in the methods that have both. The methods disagree on it if two put it in opposite orders, each by more than any stated margin, and it's otherwise too close to tell if one is within that margin. Signs are counted likewise. A percentage is null where the mean size is within the margin. Agreement between methods doesn't show that they're right.", "quantities": [{"quantity": "the level above the valence band, in eV", "methods_and_checks": ["DFT, in supercells of 120 to 224 sites, with the screened hybrid HSE06, r²SCAN with 1/ε∞ of exact exchange (DD-r²SCAN), the middle-range hybrid HISS and plain r²SCAN. Each has its own band edges and its own curves, along the line between the two charges' minima. A small v is a vacancy. HSE06's levels passed their lab check, missing 55 measured ones, mostly in Si, Ge and GaN, by 0.13 eV on average (10% of the gap), while HISS's and r²SCAN's failed it. HSE06's differences within a host missed by 0.14 eV, nearly their own mean size, its only three in oxides were about 0.4 eV too shallow, and no gate oxide or silicon nitride was checked."], "members": [{"member": "(+1/0)", "note": "Its own record has further notes.", "HSE06": 0.1, "DD-r²SCAN": 0.13, "r²SCAN": 0.06}, {"member": "(0/-1)", "note": "Its own record has further notes.", "HSE06": 0.39, "DD-r²SCAN": 0.44, "HISS": 0.5, "r²SCAN": 0.35}]}, {"quantity": "the mean of the two charges' relaxation energies, in eV", "methods_and_checks": ["DFT, in supercells of 120 to 224 sites, with the screened hybrid HSE06, r²SCAN with 1/ε∞ of exact exchange (DD-r²SCAN), the middle-range hybrid HISS and plain r²SCAN. Each has its own band edges and its own curves, along the line between the two charges' minima. A small v is a vacancy. These missed their lab check: 20 in HSE06, mostly in GaN, were too large by 0.17 eV on average (53% of their mean), as an offset and not a factor, though changes within a host were good to 28%."], "members": [{"member": "(+1/0)", "note": "Its own record has further notes.", "HSE06": 0.07, "DD-r²SCAN": 0.07, "HISS": 0.09, "r²SCAN": 0.04}, {"member": "(0/-1)", "note": "Its own record has further notes.", "HSE06": 0.08, "DD-r²SCAN": 0.08, "HISS": 0.08, "r²SCAN": 0.06}], "agreement": {"margin": 0.03, "all methods": {"on_each_member's_sign": {"agree": 2, "disagree": 0}, "on_each_pair's_order": {"agree": 0, "disagree": 0}}, "DD-r²SCAN against HSE06": {"on_each_member's_sign": {"agree": 2, "disagree": 0}, "on_each_pair's_order": {"agree": 0, "disagree": 0}, "mean_difference": 0.0, "mean_absolute_difference_as_percent_of_the_mean_size": 0.0, "mean_absolute_difference_in_changes_between_members_as_percent_of_their_mean_size": null}, "HISS against HSE06": {"on_each_member's_sign": {"agree": 2, "disagree": 0}, "on_each_pair's_order": {"agree": 0, "disagree": 0}, "mean_difference": 0.01, "mean_absolute_difference_as_percent_of_the_mean_size": 13.3, "mean_absolute_difference_in_changes_between_members_as_percent_of_their_mean_size": null}, "r²SCAN against HSE06": {"on_each_member's_sign": {"agree": 2, "disagree": 0}, "on_each_pair's_order": {"agree": 0, "disagree": 0}, "mean_difference": -0.025, "mean_absolute_difference_as_percent_of_the_mean_size": 33.3, "mean_absolute_difference_in_changes_between_members_as_percent_of_their_mean_size": null}}}, {"quantity": "the classical barrier to capturing a hole, in eV, where the level is in the gap and the curves give one under 2.5", "methods_and_checks": ["DFT, in supercells of 120 to 224 sites, with the screened hybrid HSE06, r²SCAN with 1/ε∞ of exact exchange (DD-r²SCAN), the middle-range hybrid HISS and plain r²SCAN. Each has its own band edges and its own curves, along the line between the two charges' minima. A small v is a vacancy. These missed their lab check: half of 16 in HSE06 were 0.12 to 2.3 eV where the measured activation energy is under 0.09, so a high one doesn't show that the real capture is slow."], "members": [{"member": "(+1/0)", "note": "Its own record has further notes. HSE06's, DD-r²SCAN's and HISS's rest on an extended curve.", "HSE06": 0.01, "DD-r²SCAN": 0.03, "r²SCAN": 0.01}, {"member": "(0/-1)", "note": "Its own record has further notes. HSE06's, DD-r²SCAN's and HISS's rest on an extended curve."}]}]}